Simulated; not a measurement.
{"property": "capture of carriers at a defect's level", "host": "wurtzite AlN", "formula": "AlN", "space_group": "P6_3mc", "defect": "C on a site of N next to Zn on a site of Al", "symbol": "C_N–Zn_Al", "level": "(-1/-2)", "series": ["Capture at the levels of C_N–Zn_Al in wurtzite AlN", "Capture at the (-1/-2) level of C_N in wurtzite AlN, alone and with a neighbouring defect", "Capture at the (-1/-2) level of Zn_Al in wurtzite AlN, alone and with a neighbouring defect"], "method": "Every value is calculated by DFT, and not measured, in our plane-wave PAW DFT code. Each is under its method's name: the screened hybrid HSE06; DD-r²SCAN, which is r²SCAN with a share of 1/ε∞ = 0.236 of unscreened exact exchange; the middle-range hybrid HISS; or plain r²SCAN, whose gap is too narrow. The cell has 160 sites, on r²SCAN's lattice, with one mean-value k-point and smooth cutoffs centred on 480 eV (HSE06 and HISS) and 510 eV (DD-r²SCAN and r²SCAN). Each charge's start came from a search of many sites, shapes and spins in r²SCAN and HSE06, on an earlier build. HSE06 relaxed those starts. To find two states that a downhill path joins, one charge's structure is then given the other charge and relaxed. Each method relaxed both states at those spins, and followed each along the line through the minima, with closed shells kept unpolarised. Lower electronic states were searched for at both minima's structures, and not at the other points. The points take a looser SCF tolerance than the default, which moved a test's energy by under 0.2 meV. Where the carrier leaves its orbital on the defect, the difference of the two curves is extended as a straight line. Levels have Kumagai and Oba's correction (Phys. Rev. B 89, 195205), and count from that method's own band edges. The ions beyond the cell are added, as a second vibration that a point charge displaces, to the relaxation energies, Huang–Rhys factors, light, barriers and cross-sections. Cross-sections follow Alkauskas, Yan and Van de Walle (Phys. Rev. B 90, 075202), on each method's anharmonic curves. All take HSE06's electron–phonon coupling with the bands within 26 meV of the edge, uncorrected for the cell's charge, and a point charge's Sommerfeld factor at HSE06's harmonic mean mass. That analysis is by our own code. There is no spin–orbit coupling, dispersion term, vibrational entropy or narrowing of the gap by vibrations.", "lab_check": {"result": "This kind missed most of the marks that were set before it was compared with measurements. Only its levels passed. The figures are HSE06's, mostly for Si, Ge and GaN, and no gate oxide or silicon nitride was checked.", "levels": "Passed in HSE06 and DD-r²SCAN, and missed in the other two. 55 of 57 were found, and missed by 0.13 eV on average (10% of the gap), and by up to 0.67. DD-r²SCAN's missed by 0.13, HISS's by 0.18 and r²SCAN's by 0.28. Differences within a host missed by 0.14 eV, which is 90% of their mean size, though those over 0.2 eV had the right sign in 93% of pairs. The only three in oxides (Ga₂O₃ and ZnO) were all about 0.4 eV too shallow (34 to 71% of their depth). HSE06's gaps of GaN and AlN are 8% too narrow, and the other hybrids' 5 to 16% too wide. Oxides' gaps may be further off.", "relaxation_energies": "Missed. 20 were too large by 0.17 eV on average (53% of the measured mean), as an offset and not a factor, and the other hybrids' were larger still. In GaN about 0.07 eV of that comes from how the measured ones are defined. Changes within a host were good to 28%, and those over 0.1 eV had the right sign in 96% of pairs. Ten phonon energies were 37% too low, largely as they leave out the ions beyond the cell.", "light": "Missed. All 16 energies were too low, by 0.45 eV on average (17%; DD-r²SCAN's missed by 12% and HISS's by 11%) and by up to 1.3 in ZnO, though changes over 0.2 eV within a host all had the right sign. Ten widths in GaN were within 11% on average, but their order was unreliable.", "cross_sections": "Missed badly. 30 of 44 got a value. The 16 that release under three times their relaxation energy were off by a median factor of 10, and by up to 10⁵. The other 14 were off by a median factor of about 6,000, and by up to 10¹⁰ or more, nearly all too low, as were all 7 at attractive centres.", "barriers": "Missed. The cross-sections' own had a value for only 11, which missed by 0.02 eV on average, or as much as their size. Of the 16 classical barriers on the curves, 8 were under 0.1 eV, and the rest were 0.12 to 2.3 eV. So a high barrier or a small cross-section here doesn't show that the real capture is slow."}, "known_error": "A random sample, of 69 levels of 25 defects, was repeated in HSE06 in a cell about twice as large, at one k-point. In gaps over 2 eV the levels moved by 0.3% of the gap on average, the relaxation energies by 1.5% of their mean and the barriers by 5% of theirs. In narrower gaps those were 1.3%, 7% and 27%, the last mostly in a few cases. Cross-sections typically moved under twofold, but at worst by over 10⁵ (in Ge). By the later, fuller set of those repeats, about one in nine distances between the minima, and one in seven Huang–Rhys factors, moved by 10% or more. Searching 26 crossings in all coordinates changed their barriers by about 20% of their mean, and lowered 5 by over 0.1 eV. In a small cell, VASP's HSE06 repeated 172 sums of the two relaxation energies to 0.3% of their mean in the wider gaps, and to 0.5% in the narrower. In one more it ended in another electronic state, and was 55% higher. A barrier that rests on an extended curve is rough. Searching 61 defects again, with three times the random moves, found a lower state at 7 of their 183 stable charges (4%).", "definitions": "Q is the mass-weighted distance along the straight line from the higher charge's minimum (x = 0) to the lower's (x = 1). A charge's relaxation energy is its energy at the other's structure above its own minimum. Its phonon energy is from the cell's curvature along Q about that minimum, and its Huang–Rhys factor counts the phonons in its relaxation. A barrier on the curves is the least classical energy at which the two states meet, with the carrier at its band's edge. Tunnelling or a crossing off the line can make a real activation energy far lower, and a repulsive centre's field adds to it. Marcus's is (released − λ)²/4λ, for the mean relaxation energy λ, where the two are within twofold. A capture is inverted if it releases more than the final charge's relaxation energy. Light's energies are vertical ones, between the level and that band's edge. They're given where they lie in the gap and both charges keep the carrier on the defect, and don't show that it glows. A width is at half height, for a Gaussian. It takes one vibration along the line for all those in the cell, and so is narrower than they would give wherever soft and stiff ones both take part. A cross-section is for direct capture by many phonons alone, into one final structure, and is the coefficient over √(3kT/m), with the density-of-states mass. It leaves out capture through excited or hydrogen-like states, other vibrations, Auger capture and light, so a real one can be far larger. The carrier is taken to be in its band, though many oxides trap holes by themselves. A host's atom between the sites, with an empty site beside it, has sometimes just swung aside by about 1 Å, with its bonds whole. A small v is a vacancy.", "notes_with_values_in_HSE06_unless_they_name_another_method": ["Some of these results are doubtful; see the notes after them."], "band_gap_eV": {"HSE06": 5.59, "DD-r²SCAN": 6.65, "HISS": 6.62, "r²SCAN": 4.91}, "level_above_valence_band_eV": {"HSE06": 2.92, "DD-r²SCAN": 3.5, "HISS": 3.45, "r²SCAN": 2.46}, "distance_between_the_minima_u½Å": {"HSE06": 1.63, "DD-r²SCAN": 1.66, "HISS": 1.69, "r²SCAN": 1.56}, "longest_move_of_an_atom_Å": {"HSE06": 0.16, "DD-r²SCAN": 0.17, "HISS": 0.17, "r²SCAN": 0.15}, "part_of_each_relaxation_energy_from_ions_beyond_the_cell_eV": 0.2, "states": [{"charge": -1, "net_spin_μB": 1, "structure_in_HSE06": "One C lies on a 4-fold site of N, with 3 Al at 1.91 Å and 1 Zn at 2.12 Å. One Zn lies on a 4-fold site of Al, with 3 N at 2.00 Å and 1 C at 2.12 Å. Those two atoms are 2.12 Å apart.", "relaxation_energy_eV": {"HSE06": 0.73, "DD-r²SCAN": 0.78, "HISS": 0.82, "r²SCAN": 0.69}, "phonon_energy_meV": {"HSE06": 41, "DD-r²SCAN": 42, "HISS": 42, "r²SCAN": 41}, "Huang_Rhys_factor": {"HSE06": 15.0, "DD-r²SCAN": 16.0, "HISS": 17.0, "r²SCAN": 14.0}}, {"charge": -2, "net_spin_μB": 0, "structure_in_HSE06": "One C lies on a 4-fold site of N, with 3 Al at 1.86 Å and 1 Zn at 1.99 Å. One Zn lies on a 4-fold site of Al, with 1 C at 1.99 Å and 3 N at 2.06 to 2.07 Å. Those two atoms are 1.99 Å apart.", "relaxation_energy_eV": {"HSE06": 0.76, "DD-r²SCAN": 0.81, "HISS": 0.85, "r²SCAN": 0.71}, "phonon_energy_meV": {"HSE06": 43, "DD-r²SCAN": 44, "HISS": 45, "r²SCAN": 43}, "Huang_Rhys_factor": {"HSE06": 15.0, "DD-r²SCAN": 16.0, "HISS": 16.0, "r²SCAN": 14.0}}], "electron_capture": {"reaction": "C_N–Zn_Al(-1) + e⁻ → C_N–Zn_Al(-2)", "centre": "repulsive", "energy_released_eV": {"HSE06": 2.67, "DD-r²SCAN": 3.14, "HISS": 3.16, "r²SCAN": 2.45}, "Marcus's_barrier_eV": {"HSE06": 1.23, "DD-r²SCAN": 1.73, "HISS": 1.62, "r²SCAN": 1.09}, "emitted_light_eV": {"HSE06": 1.91, "DD-r²SCAN": 2.33, "HISS": 2.31, "r²SCAN": 1.73}, "its_width_at_0_K_eV": {"HSE06": 0.5, "DD-r²SCAN": 0.52, "HISS": 0.53, "r²SCAN": 0.49}, "absorbed_light_that_frees_the_carrier_eV": {"HSE06": 3.41, "DD-r²SCAN": 3.93, "HISS": 3.98, "r²SCAN": 3.13}, "doubts_on_the_cross_section": "In HSE06 the capture releases over three times its relaxation energy, where one vibration gives far too little, and other routes usually take over.", "direct_multiphonon_cross_section_at_300_K_cm²": {"HSE06": "under 1e-24", "DD-r²SCAN": "under 1e-24", "HISS": "under 1e-24", "r²SCAN": "under 1e-24"}, "in_HSE06": {"coupling_eV_per_u½Å": 0.0098, "coupling_taken_at": "C_N–Zn_Al(-2)", "Sommerfeld_factor_at_300_K": 0.0077}}, "hole_capture": {"reaction": "C_N–Zn_Al(-2) + h⁺ → C_N–Zn_Al(-1)", "centre": "attractive", "energy_released_eV": {"HSE06": 2.92, "DD-r²SCAN": 3.5, "HISS": 3.45, "r²SCAN": 2.46}, "barrier_rests_on_an_extended_curve_in": "HSE06, DD-r²SCAN, HISS and r²SCAN", "barrier_on_the_curves_eV": {"DD-r²SCAN": "over 2.5", "HISS": "over 2.5"}, "Marcus's_barrier_eV": {"HSE06": 1.58, "DD-r²SCAN": 2.3, "HISS": 2.05, "r²SCAN": 1.11}, "emitted_light_eV": {"HSE06": 2.19, "DD-r²SCAN": 2.72, "HISS": 2.64, "r²SCAN": 1.77}, "its_width_at_0_K_eV": {"HSE06": 0.49, "DD-r²SCAN": 0.51, "HISS": 0.52, "r²SCAN": 0.48}, "absorbed_light_that_frees_the_carrier_eV": {"HSE06": 3.69, "DD-r²SCAN": 4.32, "HISS": 4.31, "r²SCAN": 3.17}, "doubts_on_the_cross_section": "In HSE06 the capture releases over three times its relaxation energy, where one vibration gives far too little, and other routes usually take over. An attractive centre often captures much faster through its hydrogen-like states.", "direct_multiphonon_cross_section_at_300_K_cm²": {"HSE06": 7.6e-24, "DD-r²SCAN": "under 1e-24", "HISS": "under 1e-24", "r²SCAN": 5.5e-21}, "in_HSE06": {"coupling_eV_per_u½Å": 0.045, "coupling_taken_at": "C_N–Zn_Al(-1)", "Sommerfeld_factor_at_300_K": 32.0, "coefficient_at_300_K_cm³_per_s": 7e-17, "cross_section_cm²": {"150 K": 3e-24, "450 K": 4.3e-23}, "its_activation_energy_near_300_K_eV": 0.08}}, "agreement_between_methods": {"the_level_lies": {"in the gap's upper half": "HSE06, DD-r²SCAN, HISS and r²SCAN"}, "the_lower_barrier_on_the_curves_is": {"the electron's": "HSE06, DD-r²SCAN, HISS and r²SCAN"}, "the_electron's_capture_is": {"inverted": "HSE06, DD-r²SCAN, HISS and r²SCAN"}, "the_hole's_capture_is": {"inverted": "HSE06, DD-r²SCAN, HISS and r²SCAN"}, "range_of_λ_among_the_hybrids_as_percent_of_its_mean": 11}, "atoms_in_HSE06": {"orbital_that_takes_the_carrier": "By Löwdin's projections at x = 0.5 and one k-point, which can make like atoms differ, it has 56% on C1 (mostly p) and 7% on Zn1 (mostly p), and 2% on the half of the atoms that is furthest from the defect.", "bonds_and_near_distances_that_change_most_Å_from_-1_to_-2": ["C1–Zn1 2.124 → 1.992", "Al4–N4 1.927 → 2.001", "N3–Zn1 1.999 → 2.067", "N2–Zn1 1.997 → 2.064", "N1–Zn1 1.997 → 2.063", "Al3–C1 1.910 → 1.864"], "columns": "atom | place at x = 0, in Å from the defect's middle | move to x = 1, in Å | moments at x = 0 and 1, in μB | Bader charges likewise", "nearest_atoms": ["C1 | 0.00 0.00 1.06 | 0.00 0.00 0.03 | 0.47 0.00 | -2.33 -2.79", "Zn1 | 0.00 0.00 -1.06 | 0.00 0.00 0.16 | 0.13 0.00 | 1.08 1.01", "Al1 | -1.61 0.93 1.49 | 0.04 -0.02 0.02 | 0.04 0.00 | 2.45 2.45", "Al2 | 1.61 0.93 1.49 | -0.04 -0.02 0.02 | 0.04 0.00 | 2.46 2.45", "Al3 | 0.00 -1.86 1.49 | 0.00 0.04 0.02 | 0.04 0.00 | 2.45 2.45", "N1 | -1.66 0.96 -1.62 | -0.01 0.00 -0.03 | 0.04 0.00 | -2.30 -2.34", "N2 | 1.66 0.96 -1.62 | 0.01 0.00 -0.03 | 0.04 0.00 | -2.30 -2.34", "N3 | 0.00 -1.92 -1.62 | 0.00 -0.01 -0.03 | 0.04 0.00 | -2.30 -2.34", "Al4 | 0.00 0.00 3.93 | 0.00 0.00 -0.10 | 0.02 0.00 | 2.48 2.48", "N4 | 0.00 0.00 5.85 | 0.00 0.00 -0.03 | 0.00 0.00 | -2.48 -2.48"]}, "curves_in_HSE06": {"columns": "x | Q in u½Å | the cell's energy in eV above its own minimum, of C_N–Zn_Al(-1) | of C_N–Zn_Al(-2). Brackets mark a point that the curve leaves out, as one charge's electrons are changing their state there or before it, and a dash one that wasn't obtained.", "points": ["-2.28 | -3.72 | 2.595 | 5.481", "-1.66 | -2.71 | 1.395 | 3.704", "-1.08 | -1.76 | 0.595 | 2.316", "-0.51 | -0.84 | 0.137 | 1.260", "0.00 | 0.00 | 0.000 | 0.563", "0.25 | 0.41 | 0.033 | 0.321", "0.50 | 0.82 | 0.132 | 0.144", "0.75 | 1.22 | 0.299 | 0.036", "1.00 | 1.63 | 0.535 | 0.000", "1.49 | 2.43 | 1.202 | 0.146", "1.99 | 3.25 | 2.162 | 0.610", "2.49 | 4.06 | (3.351) | 1.412", "2.99 | 4.89 | – | 2.615"]}, "host_crystal": {"primitive_cell_Å": ["3.1071 0.0000 0.0000", "-1.5536 2.6908 0.0000", "0.0000 0.0000 4.9789"], "supercell_matrix": [[-4, 0, 0], [1, -2, 2], [2, 5, 0]], "nearest_image_Å": 12.4, "means_over_directions_in_r²SCAN": {"optical_permittivity": 4.24, "static_permittivity": 8.23, "mean_longitudinal_optical_phonon_meV": 113}, "masses_of_one_band_and_valley_in_HSE06": {"electron": {"density_of_states": 0.3, "harmonic_mean": 0.3}, "hole": {"density_of_states": 1.6, "harmonic_mean": 0.64}}}, "notes_on_the_results": {"notes_with_values_in_HSE06_unless_they_name_another_method": ["In the search for starts this pair at -2 lay above its separated parts at every Fermi level, so there it isn't bound, and would last only while they can't move."]}, "run_times": ["HSE06 relaxation and search for lower electronic states in our DFT code, 3 runs (160 atoms): 17 to 20 s each on one H100.", "HSE06 in our DFT code: both charges' relaxations, the points of both curves, and the searches for lower electronic states (160 atoms): 114 s on one H100.", "HSE06 relaxation of the perfect supercell, and band edges in the primitive cell, in our DFT code (160 atoms): 16 s on one H200.", "HSE06 electron–phonon couplings with the band edges in our DFT code (160 atoms): 84 s on one H100.", "DD-r²SCAN in our DFT code: both charges' relaxations, the points of both curves, and the searches for lower electronic states (160 atoms): 191 s on one H100.", "DD-r²SCAN relaxation of the perfect supercell, and band edges in the primitive cell, in our DFT code (160 atoms): 17 s on one H200.", "HISS in our DFT code: both charges' relaxations, the points of both curves, and the searches for lower electronic states (160 atoms): 178 s on one H100.", "HISS relaxation of the perfect supercell, and band edges in the primitive cell, in our DFT code (160 atoms): 34 s on one H200.", "r²SCAN in our DFT code: both charges' relaxations, the points of both curves, and the searches for lower electronic states (160 atoms): 485 s on 32 vCPUs (AMD EPYC 9755).", "r²SCAN relaxation of the perfect supercell, and band edges in the primitive cell, in our DFT code (160 atoms): 12 s on one H200."]}